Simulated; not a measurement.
{"molecule": "InCpCl2", "what": "The cross section and rate for the ionisation of dichloro(cyclopentadienyl)indium by electrons, with its polarisability, in the gas", "formula": "C5H5Cl2In", "ligands": {"Cp": "cyclopentadienyl"}, "about": "Each species is calculated as one molecule in vacuum, in its lowest form found. Molecules are chosen to fill series, and some have never been made.", "series": ["The ions of MCpCl2, in the gas", "The ions of InCl2X, in the gas", "The ions of InCp₃₋ₙClₙ, in the gas"], "method": {"structure": "The lowest form found of the neutral, a singlet, from starts that the learned potential OrbMol-v2 proposed. It was relaxed in ωB97X-D3(BJ), in PySCF.", "cross_section": "The binary-encounter-Bethe (BEB) model of Kim and Rudd (Phys. Rev. A 50, 3954), a formula with no fitted constant, on the binding and kinetic energies of Hartree–Fock orbitals from PySCF 2.15.1. Those are in def2-TZVP. The level with the largest share (100%) of the orbital that ωB97X-D3(BJ)'s ion lacks is moved to ωB97M-V's vertical ionisation energy, as is any that lies above that, and the others keep Hartree–Fock's energies, which are often too deep. The rates depend strongly on those levels, so they're rougher than the peak. It's the total over all the ions that a collision gives, but leaves out excitation followed by autoionisation. Orbitals of like energies are listed together. Atoms beyond Ne have that basis uncontracted, and SBKJC core potentials, after Huo and Kim (Chem. Phys. Lett. 319, 576). Ionisation from those cores is left out.", "on_G₀W₀'s_levels": "The same sum, on ωB97X-D3(BJ)'s orbitals in that basis, with their binding energies from PySCF's G₀W₀ (density-fitted, by analytic continuation), and with no level moved. Each estimates a band of the photoelectron spectrum, without spin–orbit coupling, though beyond about 20 eV a real band often breaks up into satellites. Levels that DFT puts deeper than 40 eV only keep DFT's energies, and are marked so. A level's make-up is Löwdin's, in the free atoms' orbitals.", "dipole_and_polarisability": "ωB97M-V without its VV10 term, in PySCF, with all electrons in x2c-TZVPPall and diffuse functions. The polarisability is the electronic part alone, from the dipole in small static fields."}, "checks_against_measurements": ["On 13 measured peak cross sections of main-group molecules (etchants, CO2 and halides of Si, Ga, Ge and Sn), BEB on Hartree–Fock's levels is off by a mean of 1.54 Å² (20.6%), and it misses the limits that were set beforehand (20% in values, 50% in their differences, and 85% of those with the right sign). Its mean signed error is -9.8%, and its largest is 3.71 Å². Its differences between related molecules are 38% off, and 10 of the 11 that are clearly not zero have the right sign. On those 13, BEB on G₀W₀'s levels is off by 22.7%, and misses the limits too. On 7 more (alcohols, oxides of nitrogen and C2H2), which are too few to judge, the two are off by 12.5% and 20.6%, or 16.1% and 19.5% with a rough value for SiMe4.", "The rates, and the cross sections away from the peak, aren't checked.", "On 240 measured photoelectron bands up to 20 eV, of 50 small closed-shell molecules with no metal (matched in order), G₀W₀ is off by a mean of 0.24 eV (1.6%) and at most 1.0 eV, which passes the limit of 3% that was set beforehand. On 58 measured first bands of closed shells, many with heavy atoms, G₀W₀ is off by a mean of 0.15 eV (1.3%) and at most 0.5 eV, which passes the limit of 3% that was set beforehand. Radicals' aren't checked.", "On 16 measured polarisabilities (of hydrides, halides, three metallocenes and OsO4), ωB97M-V is off by a mean of 0.31 Å³ (3.6%), which passes the limit of 6% that was set beforehand, as do its trends. It had no case like this one, so this counts as unchecked."], "vertical_ionisation_energy_eV": {"ωB97M-V": 9.09, "PBE0-D3(BJ)": 9.04, "r²SCAN-D4": 8.94, "B2GP-PLYP-D3(BJ)": 9.15, "CCSD(T)": 9.2}, "Hartree–Fock_orbitals_[binding_eV,kinetic_eV,electrons]": [[9.3, 29.4, 2, "moved to the ionisation energy"], [9.4, 30.0, 2], [12.2, 24.4, 6], [12.6, 21.8, 2], [13.1, 25.3, 2], [14.1, 24.4, 2], [14.9, 36.4, 4], [15.3, 32.6, 2], [15.7, 34.7, 2], [16.5, 24.2, 2], [19.7, 26.2, 2], [20.8, 36.1, 4], [26.6, 46.0, 4], [28.0, 55.6, 4], [29.4, 118.3, 6], [30.2, 80.1, 4], [32.5, 40.2, 2], [98.8, 89.6, 6], [146.0, 59.7, 2], [306.4, 435.9, 10]], "BEB_cross_section_Å²": {"10 eV": 0.254, "12 eV": 0.94, "15 eV": 3.07, "20 eV": 7.44, "30 eV": 13.5, "50 eV": 18.8, "70 eV": 20.0, "100 eV": 19.4, "200 eV": 15.5, "500 eV": 9.22, "1000 eV": 5.63}, "its_peak": {"eV": 74, "Å²": 20.0}, "BEB_rate_coefficient_for_Maxwellian_electrons_m³_per_s": {"kT = 2 eV": {"value": 5.6e-16, "with_the_methods'_highest_and_lowest_ionisation_energies": [5.5e-16, 5.9e-16]}, "kT = 3 eV": {"value": 4.3e-15, "with_the_methods'_highest_and_lowest_ionisation_energies": [4.3e-15, 4.4e-15]}, "kT = 5 eV": {"value": 2.7e-14, "with_the_methods'_highest_and_lowest_ionisation_energies": [2.7e-14, 2.8e-14]}, "kT = 10 eV": {"value": 1.4e-13, "with_the_methods'_highest_and_lowest_ionisation_energies": [1.4e-13, 1.4e-13]}}, "on_G₀W₀'s_levels": {"G₀W₀_levels_[binding_eV,kinetic_eV,electrons,make-up]": [[9.3, 31.8, 4, "86% C 2p"], [11.4, 24.8, 6, "96% Cl 3p"], [11.9, 21.9, 2, "86% Cl 3p"], [12.3, 26.2, 2, "86% Cl 3p"], [13.1, 26.7, 2, "45% C 2p, 39% Cl 3p"], [13.6, 37.0, 4, "76% C 2p"], [14.2, 34.4, 4, "64% C 2p, 22% H 1s"], [15.2, 23.8, 2, "56% C 2p"], [17.9, 26.8, 2, "58% C 2p, 29% H 1s"], [18.5, 37.1, 4, "48% C 2p, 25% C 2s"], [22.8, 48.8, 4, "50% C 2s, 27% C 2p"], [23.7, 67.3, 2, "46% Cl 3s, 44% In 4d"], [24.2, 71.8, 2, "49% In 4d, 41% Cl 3s"], [25.5, 112.7, 4, "90% In 4d"], [25.5, 121.0, 2, "99% In 4d"], [25.9, 64.3, 4, "50% In 4d, 42% Cl 3s"], [27.4, 40.4, 2, "61% C 2s, 23% C 2p"], [86.5, 89.8, 6, "100% In 4p", "DFT's"], [129.6, 60.4, 2, "99% In 4s", "DFT's"], [280.3, 435.4, 10, "99% C 1s", "DFT's"]], "BEB_cross_section_Å²": {"10 eV": 0.238, "12 eV": 1.09, "15 eV": 3.9, "20 eV": 8.93, "30 eV": 15.9, "50 eV": 21.5, "70 eV": 22.6, "100 eV": 21.9, "200 eV": 17.3, "500 eV": 10.2, "1000 eV": 6.23}, "its_peak": {"eV": 72, "Å²": 22.6}, "BEB_rate_coefficient_for_Maxwellian_electrons_m³_per_s": {"kT = 2 eV": 6.6e-16, "kT = 3 eV": 5.2e-15, "kT = 5 eV": 3.2e-14, "kT = 10 eV": 1.6e-13}, "agreement": "Its first level, at 9.21 eV, is 1% above ωB97M-V's vertical ionisation energy without its spin–orbit shift. Its peak is 13% above that on Hartree–Fock's levels, and its rate at kT = 3 eV is 19% above theirs."}, "in_ωB97M-V": {"dipole_moment_D": 2.98, "mean_polarisability_Å³": 17.8}, "atoms_in_ωB97X-D3(BJ)_Å": "In 0.000 0.000 0.000; C -3.103 0.810 -0.012; C -2.796 -0.403 -0.653; C -1.694 -0.191 -1.525; C -1.322 1.234 -1.399; C -2.219 1.808 -0.459; H -3.867 0.942 0.755; H -3.298 -1.359 -0.497; H -1.352 -0.856 -2.321; H -0.670 1.771 -2.092; H -2.199 2.846 -0.124; Cl -0.344 -0.092 2.268; Cl 2.130 -0.510 -0.754", "run_times": ["ωB97X-D3(BJ) relaxations of a neutral species, with its vibrations, and its single points in four functionals and with spin–orbit coupling, and its ions at that structure, its Hartree–Fock orbitals and its dipole in small fields, in PySCF (13 atoms): 754 s on 8 vCPUs (Intel Xeon).", "ωB97X-D3(BJ) single points of a neutral and its cation, with the neutral's Hartree–Fock orbitals and G0W0 levels, in PySCF (13 atoms): 199 s on 8 vCPUs (AMD EPYC)."]}